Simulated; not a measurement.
{"series": "Mean threshold displacement energies in the sinoite structure", "what_changes": "the crystal and the struck atom", "about": "These values are gathered from the members' own records, and the series may have further members that aren't given here. A pair of members is compared in the methods that have both. The methods disagree on it if two put it in opposite orders, each by more than any stated margin, and it's otherwise too close to tell if one is within that margin. Signs are counted likewise. A percentage is null where the mean size is within the margin. Agreement between methods doesn't show that they're right.", "quantities": [{"quantity": "the mean over random directions of the threshold for any lasting damage, in eV", "methods_and_checks": ["Molecular dynamics in r²SCAN, in VASP, from rest, in cells of about 140 to 200 atoms. The damage may be among any of the crystal's elements, and not only the struck one. In oxides this method missed its check against measurements. It sets r²SCAN's least threshold for a vacancy and an interstitial, over 10 to 16 directions, against one study's least threshold for each atom, as measured by irradiation with electrons: Al in Al2O3, 16.4 against 18 eV (−9%, Radiation Effects 74, 181 (1983)); O in Al2O3, 21.6 against 76 eV (−72%, Radiation Effects 74, 181 (1983)); O in MgO, 19.7 against 49 eV (−60%, J. Chem. Phys. 90, 807 (1989)). Other measurements for O in Al2O3 run from 40 to 90 eV. The median error is 60%, against a pass mark of 25%. Of the 3 pairs whose measured values differ by a factor of 1.5 or more, 3 are in the right order, against a mark of 80%, and the error in their log ratios is 81% of those ratios' size, against a mark of 50%. That is 3 of the 6 atoms that were planned, and the rest were left out for their cost and their little use in chips. Our damage may be among any element and has to last only a picosecond or less, whereas a measurement is put down to one element, and sees only defects that last far longer. The cause of the miss isn't known. These lowest pairs were each run for 0.5 ps at about 280 K and at 890 K. That of O in Al2O3 healed in one of its two runs, but the next lowest, at 23.7 eV, lasted, as did the other two."], "members": [{"member": "N, bonded to 3 Si, in Si2N2O (sinoite structure)", "note": "It's the mean of only 6 directions, with a standard error of 10%.", "r²SCAN": 19.5}, {"member": "O, bonded to 2 Si, in Si2N2O (sinoite structure)", "note": "It's the mean of only 6 directions, with a standard error of 13%.", "r²SCAN": 14.9}, {"member": "Si, bonded to 3 N and 1 O, in Si2N2O (sinoite structure)", "note": "It's the mean of only 6 directions, with a standard error of 11%. In 3 of its 6 directions, the kick empties a site of another element, and none of Si.", "r²SCAN": 47.0}]}, {"quantity": "the mean over random directions of the threshold for a vacancy and an interstitial, in eV", "methods_and_checks": ["Molecular dynamics in r²SCAN, in VASP, from rest, in cells of about 140 to 200 atoms. The damage may be among any of the crystal's elements, and not only the struck one. In oxides this method missed its check against measurements. It sets r²SCAN's least threshold for a vacancy and an interstitial, over 10 to 16 directions, against one study's least threshold for each atom, as measured by irradiation with electrons: Al in Al2O3, 16.4 against 18 eV (−9%, Radiation Effects 74, 181 (1983)); O in Al2O3, 21.6 against 76 eV (−72%, Radiation Effects 74, 181 (1983)); O in MgO, 19.7 against 49 eV (−60%, J. Chem. Phys. 90, 807 (1989)). Other measurements for O in Al2O3 run from 40 to 90 eV. The median error is 60%, against a pass mark of 25%. Of the 3 pairs whose measured values differ by a factor of 1.5 or more, 3 are in the right order, against a mark of 80%, and the error in their log ratios is 81% of those ratios' size, against a mark of 50%. That is 3 of the 6 atoms that were planned, and the rest were left out for their cost and their little use in chips. Our damage may be among any element and has to last only a picosecond or less, whereas a measurement is put down to one element, and sees only defects that last far longer. The cause of the miss isn't known. These lowest pairs were each run for 0.5 ps at about 280 K and at 890 K. That of O in Al2O3 healed in one of its two runs, but the next lowest, at 23.7 eV, lasted, as did the other two."], "members": [{"member": "N, bonded to 3 Si, in Si2N2O (sinoite structure)", "note": "It's the mean of only 6 directions, with a standard error of 10%.", "r²SCAN": 20.2}, {"member": "O, bonded to 2 Si, in Si2N2O (sinoite structure)", "note": "It's the mean of only 6 directions, with a standard error of 13%.", "r²SCAN": 14.9}, {"member": "Si, bonded to 3 N and 1 O, in Si2N2O (sinoite structure)", "note": "It's the mean of only 6 directions, with a standard error of 17%. In 5 of its 6 directions, the kick empties a site of another element, and none of Si.", "r²SCAN": 53.5}]}]}